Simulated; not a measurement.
{"formula": "C32H30Mn2N2O10", "space_group": "P-1", "property": "orbital make-up of the electronic states", "method": {"name": "r²SCAN+rVV10, with Löwdin's projections of the states", "program": "our DFT code", "known_error": "In our tests on 61 crystals, our DFT code and VASP agreed within 0.05 eV on a centre and 1 point on a share nine times in ten, but another choice of orbitals often changes a share by 10 to 60% of itself, and typically moves a centre by 0.1 eV, or by 0.3 for an early metal's d and 0.7 for a metal's p."}, "notes": ["Our DFT code projects the states on free atoms' orbitals, made orthogonal by Löwdin's method, and our own script averages over energy, so counts and shares are approximate.", "A shell's centre is the mean energy of the middle 80% of its filled states, over all its element's atoms, and its marks are the means around their 10% and 90% points. Its count includes its share of the bonds, so a formally empty shell has one too.", "Energies are from the valence-band top, and states are counted down to −12 eV. A shell may have gaps between its marks, so its centre is a mean and needn't be a level. Weight in a distant band can pull a mark far out, and the centre too.", "The shares of the highest filled and the lowest empty state are means over any states that are degenerate with them. Those within 0.3 eV can differ, since a flatter band nearby can outweigh that state.", "The rest of the states lies in shells that aren't named, such as most elements' outer s, or in no orbital, as between the atoms. Most metals' empty p shells aren't projected on, so their neighbours' counts and shares take in part of that weight.", "The remaining notes are on the crystal's structure and ground state.", "Without a U, the gap in r²SCAN+rVV10 of a compound with moments on an open d shell can be several times too narrow.", "r²SCAN+rVV10 can choose the wrong magnetic order, or give one to a crystal that really has none."], "caution": "Some of these results are doubtful; see the notes after them.", "values": {"filled_shells": {"N 2p": {"electrons_per_atom": 3.3, "centre_eV": -5.25, "lower_mark_eV": -8.6, "upper_mark_eV": -2.7}, "H 1s": {"electrons_per_atom": 0.6, "centre_eV": -6.96, "lower_mark_eV": -10.2, "upper_mark_eV": -4.3}, "Mn 3d": {"electrons_per_atom": 5.2, "centre_eV": -1.78, "lower_mark_eV": -4.6, "upper_mark_eV": -0.2}, "C 2p": {"electrons_per_atom": 2.6, "centre_eV": -6.11, "lower_mark_eV": -9.9, "upper_mark_eV": -2.5}, "O 2p": {"electrons_per_atom": 4.8, "centre_eV": -5.01, "lower_mark_eV": -9.0, "upper_mark_eV": -2.4}}, "shares_within_0.3_eV_of_the_valence_band_top_percent": {"Mn 3d": 63, "O 2p": 18, "N 2p": 8, "C 2p": 3, "H 1s": 1, "the rest": 6}, "shares_within_0.3_eV_of_the_conduction_band_bottom_percent": {"C 2p": 77, "N 2p": 19, "Mn 3d": 1, "the rest": 3}, "shares_of_the_highest_filled_state_percent": {"Mn 3d": 63, "O 2p": 19, "N 2p": 8, "C 2p": 3, "H 1s": 1, "the rest": 6}, "shares_of_the_lowest_empty_state_percent": {"C 2p": 77, "N 2p": 19, "Mn 3d": 1, "the rest": 3}}, "structure": {"cell": {"a": 7.583, "b": 8.044, "c": 13.538, "alpha": 77.2, "beta": 74.75, "gamma": 63.5}, "sites": [["N", "2i", 0.0095, 0.1389, 0.3007], ["H", "2i", 0.0782, 0.4601, 0.5956], ["H", "2i", 0.1258, 0.3643, 0.937], ["H", "2i", 0.148, 0.9077, 0.7853], ["H", "2i", 0.1176, 0.0342, 0.0594], ["H", "2i", 0.1915, 0.3865, 0.7458], ["H", "2i", 0.1765, 0.4773, 0.4075], ["H", "2i", 0.2017, 0.6315, 0.9627], ["H", "2i", 0.1923, 0.1801, 0.3734], ["H", "2i", 0.3485, 0.7401, 0.3006], ["H", "2i", 0.3798, 0.9516, 0.9444], ["H", "2i", 0.4491, 0.6226, 0.0539], ["H", "2i", 0.4013, 0.1573, 0.568], ["H", "2i", 0.4706, 0.131, 0.2258], ["H", "2i", 0.4544, 0.3179, 0.5845], ["H", "2i", 0.4658, 0.348, 0.8052], ["Mn", "2i", 0.241, 0.8323, 0.5637], ["C", "2i", -0.0078, 0.0994, 0.2132], ["C", "2i", 0.0143, 0.3719, 0.8977], ["C", "2i", 0.0172, 0.2368, 0.5751], ["C", "2i", 0.0522, 0.3821, 0.7908], ["C", "2i", 0.0446, 0.585, 0.3781], ["C", "2i", 0.0888, 0.6079, 0.2615], ["C", "2i", 0.1418, 0.0671, 0.1267], ["C", "2i", 0.1687, 0.6258, 0.0462], ["C", "2i", 0.18, 0.1495, 0.3021], ["C", "2i", 0.2702, 0.6132, 0.2045], ["C", "2i", 0.3082, 0.6192, 0.0976], ["C", "2i", 0.3225, 0.0738, 0.1285], ["C", "2i", 0.3376, 0.1194, 0.2188], ["C", "2i", 0.4188, 0.6231, 0.2547], ["C", "2i", 0.4681, 0.5495, 0.6772], ["C", "2i", 0.4935, 0.0308, 0.0438], ["O", "2i", 0.1074, 0.7788, 0.4632], ["O", "2i", 0.1931, 0.1104, 0.5779], ["O", "2i", 0.378, 0.5276, 0.6169], ["O", "2i", 0.4559, 0.708, 0.6821], ["O", "2i", 0.487, 0.8085, 0.438]], "relaxed_in": "r²SCAN+rVV10", "starting_structure": "a measured one from the Crystallography Open Database"}, "ground_state": {"method": "r²SCAN+rVV10", "program": "our DFT code", "energy_above_hull_meV_per_atom": 156, "magnetic_order": "antiferromagnetic"}, "notes_on_the_results": {"notes": ["What a shell has below the lowest energy that is counted, as in the 2s bands of N, O and F, is left out, so its count can be short. That limit may run through a band here, so the marks and centres of H 1s may depend on it.", "The remaining notes are on the crystal's structure and ground state.", "Its volume ends 6% smaller than in the measured structure from which it began. The calculation leaves out thermal and zero-point expansion."]}, "run_times": {"this_property": ["Our DFT code, r²SCAN+rVV10 single point with density of states (76 atoms, 48 k-points, 360-point k-mesh for the density of states, spin-polarised): 18 min on 16 vCPUs (AMD EPYC)."]}}